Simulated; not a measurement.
{"formula": "Cs3(BH4)(B12H12)", "space_group": "P23", "property": "Bader charges", "method": {"name": "r²SCAN, with Bader's analysis of the density", "program": "our DFT code", "known_error": "In our tests on over 100 crystals, our DFT code's and VASP's mean charges of an element differed by 0.01 e in the median, and by about 0.3 e at most, in perchlorates, where our DFT code's match a calculation with all the electrons."}, "notes": ["Sites are numbered by element in the order of the structure's list, and are given only where an element's atoms differ by 0.05 e or more.", "A Bader charge is not an oxidation state: in a salt it's usually smaller, and in an alloy it also counts how the atoms share the space.", "Our own script averages the atoms' charges, and gives any maximum of the density on a bond between two like atoms of a non-metal or metalloid to those atoms.", "The remaining notes are on the crystal's structure and ground state.", "The gap in r²SCAN is typically 20 to 30% too narrow, by our tests."], "structure": {"cell": {"a": 7.804}, "sites": [["Cs", "3c", 0, 0.5, 0.5], ["B", "1b", 0.5, 0.5, 0.5], ["B", "12j", 0, 0.1132, 0.184], ["H", "4e", 0.4089, 0.4089, 0.4089], ["H", "12j", 0, 0.1893, 0.3166]], "relaxed_in": "r²SCAN", "starting_structure": "a calculated one from the Materials Cloud three-dimensional crystals database, as copied in the data set Massive Atomic Diversity"}, "values": {"mean_charges_e": {"Cs": 0.9, "B": 0.61, "H": -0.67}, "charges_of_unlike_sites_e": {"B1": 1.79, "B2": 0.51}, "mean_basin_volumes_Å3": {"Cs": 41.0, "B": 6.7, "H": 12.8}}, "ground_state": {"method": "r²SCAN", "program": "our DFT code", "energy_above_hull_meV_per_atom": 33, "magnetic_order": "none"}, "notes_on_the_results": {"notes": ["The basins leave out 13% of the cell, where the density is under 0.001 electrons per bohr³."]}, "run_times": {"this_property": ["Our DFT code, r²SCAN single point with Bader charges (32 atoms, 5×5×5 k-mesh): 13 s on 16 vCPUs (AMD EPYC)."]}}